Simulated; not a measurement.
{"formula": "CaCo2Ga", "space_group": "Pmma", "property": "magnetic ground state among collinear orders", "method": {"name": "r²SCAN", "program": "dft", "known_error": "On metals of V to Ni other than oxides and halides in our tests, it told rightly whether a magnet has a net moment or is an antiferromagnet in 82 of 96, made strong magnets' net moments 14% too large on average, and gave moments to 13 of 22 that have no magnetic order. Its competing phases and elements may have used any of our builds. Put on one zero, their energies agreed within 0.13 meV per atom in nine of ten, but about one magnetic run in fifty ended in another state."}, "notes": ["The moments are spins alone, and a site's is that within a sphere whose radius is about 0.4 of its atom's shortest bond.", "A label such as Co1 counts that element's sites, in the structure's order.", "Moments that are too large can reverse the polarisation's sign, as they do in iron.", "r²SCAN puts the magnetic metals Cr, Fe and Co too low in energy beside many of their compounds, so one that has been made can seem unstable, most of all where that element is among its competing phases.", "In our tests r²SCAN made most magnetic metals' net moments too large, a few by over half. A weak moment can be several times too large, and even a large one may not be real."], "caution": "Some of these results are doubtful; see the notes after them.", "structure": {"cell": {"a": 4.952, "b": 3.931, "c": 6.985}, "sites": [["Ca", "2e", 0.25, 0, 0.3251], ["Co", "2b", 0, 0.5, 0], ["Co", "2e", 0.25, 0, 0.9161], ["Ga", "2f", 0.25, 0.5, 0.6807]], "relaxed_in": "r²SCAN", "starting_structure": "a calculated one from the Alexandria database"}, "values": {"magnetic_order": "ferromagnetic", "kind_of_order_is_decided_in_this_method": true, "net_moment_μB_per_formula_unit": 3.26, "magnetisation_T": 0.56, "site_moments_μB": {"Ca": -0.04, "Co1": 1.9, "Co2": 1.75, "Ga": -0.03}, "spin_polarisation_at_fermi_level_percent": -14, "list_of_orders": [{"order": "parallel spins", "energy_meV_per_magnetic_atom": 0}, {"order": "spins opposed in none of the Co1–Co2 pairs at 2.39 Å and 1/3 of the Co2–Co2 pairs at 6.33 Å", "energy_meV_per_magnetic_atom": 10.2}, {"order": "spins opposed in 1/4 of the Co1–Co2 pairs at 2.39 Å and half of the Co2–Co2 pairs at 6.33 Å", "energy_meV_per_magnetic_atom": 139}]}, "ground_state": {"method": "r²SCAN", "program": "dft", "energy_above_hull_meV_per_atom": 71}, "notes_on_the_results": {"notes": ["By their coarse meshes of k-points, the list's energies can be several meV off.", "The polarisation is averaged over about 0.1 eV, and is negative since it favours the minority spin.", "This is the lowest state found from 19 collinear starts. The list's distances and energies, per Co, are from rougher runs with fewer k-points, on the structure relaxed from parallel spins. With the two compared states relaxed and with the full k-points, the best other state lies 12.1 meV per Co higher. The list leaves out further states, from +158 up."]}}